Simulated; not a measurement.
{"formula": "Cu2InAlTe4", "space_group": "I-4", "property": "point defect", "of": {"defect": "Te vacancy"}, "method": {"name": "HSE06 supercell at one k-point, with the atoms held where r²SCAN+rVV10 left them after a search in PBEsol, and corrected for its size", "program": "VASP 6.6.1, with our DFT code for the band gap and the permittivities, and pydefect 0.10.1 for the correction", "known_error": "Seven anion vacancies' levels were 0.5 eV from measured ones on average."}, "notes": ["Charges from +2 to −2 were calculated, in a supercell of 48 atoms whose images lie 11.4 Å apart. There, at one mean-value k-point, away from Γ, VASP relaxed 15 defect structures with PBEsol, and then, with r²SCAN+rVV10, the best at each charge that the defect held. A relaxation stops, often at its first step in the second functional, once it is predicted to gain under 4 meV more in the first or 8 meV in the second, and that gain is counted. One that runs out of steps may have up to 50 meV left. The size correction (after Kumagai and Oba) uses a static permittivity of 11.6 to 11.9 by axis.", "Only the nearest neighbours are listed, so longer bonds may be left out.", "The remaining notes are on the crystal's structure and ground state.", "r²SCAN+rVV10 puts Cu's and Ag's filled d levels too high, so such a compound's gap is typically 0.6 to 1.1 eV too narrow, and can close.", "With spin–orbit coupling a gap in r²SCAN+rVV10 is usually too narrow, so it needn't be nearer the real one than the gap without."], "caution": "Some of these results are doubtful; see the notes after them.", "values": {"host_band_gap_eV": 1.55, "stable_charges": [0, -2], "transition_levels": [{"charges": "0/-2", "above_valence_band_eV": 1.24, "below_conduction_band_eV": 0.31}]}, "structure": {"cell": {"a": 6.106, "c": 12.182}, "sites": [["Cu", "2a", 0, 0, 0], ["Cu", "2c", 0, 0.5, 0.25], ["In", "2b", 0, 0, 0.5], ["Al", "2d", 0, 0.5, 0.75], ["Te", "8g", 0.2286, 0.2372, 0.1303]], "relaxed_in": "r²SCAN+rVV10", "starting_structure": "a calculated one, made by putting other elements into a structure from the Materials Project or the Crystallography Open Database and relaxing it with the learned potential PET-OMat"}, "ground_state": {"method": "r²SCAN+rVV10", "program": "our DFT code", "energy_above_hull_meV_per_atom": 2, "magnetic_order": "none"}, "notes_on_the_results": {"notes": ["VASP then ran HSE06 on five of the defect's structures and on the perfect cell, with the atoms held. Those are the states that were stable in r²SCAN or might become so, and the hybrid hasn't tested any other charge. The valence-band top is the perfect cell's highest level, moved by r²SCAN's step from its k-point to the true top, and the gap of 1.5 eV is HSE06's by our DFT code. These values leave out spin–orbit coupling, which narrows the ground state's gap by 0.18 eV.", "As the Fermi level rises through the gap, the defect's charge goes from 0 to −2. (0/−2) lies 1.24 eV above the valence-band top and 0.31 eV below the conduction-band bottom. It takes more than one electron at once (negative U), and there the charge −1 lies 0.21 eV higher. No positive state was found to be stable in the gap (though the crossing (+2/0) lies only 0.02 eV inside the valence band).", "Counting from the valence-band top, the study from r²SCAN+rVV10's energies, in the same gap, has (0/−2) at 1.16 eV.", "At a charge of 0, its 2 nearest Cu (at first 2.57 Å away) move about 0.55 Å outwards, its nearest Al (at first 2.64 Å away) moves about 0.3 Å inwards, and its nearest In (at first 2.80 Å away) moves about 0.8 Å inwards. At a charge of −2, one In atom nearby moves 1.4 Å towards the site, and then has 2 Cu at 2.83 to 2.96 Å, 3 Te at 3.14 to 3.43 Å and 1 Al at 3.45 Å.", "Not every starting structure settled in the search for a distortion that traps an electron at a charge of +2, so a lower state at a charge of +1 may have been missed."]}, "run_times": {"this_property": ["Our DFT code, r²SCAN single point, 2 runs (8 atoms): 8 s (4×4×4 k-mesh) and 15 s (200 k-points) on 4 vCPUs (AMD EPYC).", "Our DFT code, r²SCAN single point with band energies, 3 runs (8 atoms): from 12 s (4×4×4 k-mesh, bands at 23 k-points) to 22 s (4×4×4 k-mesh, bands at 62 k-points) on 4 vCPUs (AMD EPYC), summing to 46 s.", "Our DFT code, HSE06 single point with band energies (8 atoms, 75 k-points, bands at 2 k-points): 67 s on 16 vCPUs (AMD EPYC).", "Our DFT code, r²SCAN DFPT Γ-point phonons, permittivity and Born charges with their ground state (8 atoms, 5×5×5 k-mesh, 7×7×7 k-mesh for the density and further k-points of its own for the field's response): 89 s on 16 vCPUs (AMD EPYC).", "pydefect, finite-size charge corrections, 27 runs: 2 to 4 s each on 4 vCPUs, summing to 75 s.", "Its runs, timed or not, include those on the perfect crystal, and the semilocal search for the defect's structures."]}}